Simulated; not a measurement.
{"title": "On amorphous AlOF, GaCl₃ hands one Cl to one Al atom, and leaves with one of the surface's halogen atoms", "sort": "barrier of a ligand exchange", "process": "A model of a step in thermal atomic layer etching. Materials and reagents are varied systematically, so this pair needn't be a known or workable etch.", "equation": "F* + GaCl₃ → Cl* + GaFCl₂", "notation": "A star marks what is bound to the surface. Each gas is the one written molecule, though some would condense or form dimers, as those of Al and Ga do strongly.", "surface": "amorphous AlOF. The reacting atom is one of the top Al atoms, chosen for its bonds to F. It starts with 4 F and 2 O as neighbours, of which 1 F is terminal. Only paths that hand the ligand to that atom were searched. A deeper search found a form 0.21 eV lower in r²SCAN+rVV10, from which no path was sought.", "series": [{"series": "On fluorides and fluorinated surfaces, GaCl₃ hands one Cl to a metal atom, and leaves with one of the surface's halogen atoms", "what_changes": "the surface", "here": "amorphous AlOF"}, {"series": "On amorphous AlOF, a reagent hands one Cl to one Al atom, and leaves with one of the surface's halogen atoms", "what_changes": "the reagent", "here": "GaCl₃"}, {"series": "On amorphous AlOF, MCl₃ hands one Cl to one Al atom, and leaves with one of the surface's halogen atoms", "what_changes": "the central atom M", "here": "Ga"}, {"series": "On amorphous AlOF, GaL₃ hands one L to one Al atom, and leaves with one of the surface's halogen atoms", "what_changes": "the ligand L", "here": "Cl"}], "method": {"slab": "The slab is the lowest of 16 melts that were quenched within about 25 ps by the learned potential PET-MAD with D3(BJ). Both its sides were relaxed in r²SCAN+rVV10 before its lowest atoms were held. For this record DFT relaxed all but the 50 held atoms of the slab's 108 (Al₃₆O₃₆F₃₆), in a periodic cell of 11.80 by 11.80 Å at 90° (1.39 nm²) that is 25 Å high.", "dft": "Plane-wave PAW DFT, with a cutoff of 570 eV (around which the plane waves fade out), the Γ point alone, Gaussian smearing of 0.02 eV and a dipole correction. Each gas is one molecule in a box, at the same cutoff. Structures were converged on r²SCAN+rVV10's own forces, to 0.03 eV/Å unless a doubt says otherwise, by our optimiser, in which a learned potential only chooses the next point. Each energy is then a single point with a search for lower electronic states, magnetic ones included. The values in HSE06-D3(BJ), rev-vdW-DF2, RPBE and ωB97M-V are such single points on r²SCAN+rVV10's structures, and not those methods' own minima or saddles. RPBE has no dispersion term, so can put a state that dispersion binds, as it does a large adsorbed molecule, far too high.", "search": "Paths were searched with the potential PET-MAD (PET-MAD-S 1.6, learned from r²SCAN without spin), with D3(BJ) added. From 45 choices of reacting atoms it relaxed 332 poses with the bonds half made, tried to climb from 56 of them to saddles, and drove the bonds from 30 other starts, and found 53 paths, repeats included. The choices were of these sorts: Ga goes to a terminal F of the same Al atom; Ga goes to a bridging F of the same Al atom; Ga goes to a terminal F that isn't bonded to that Al atom; Ga goes to a bridging F that isn't bonded to that Al atom. 7 of the lowest paths were then tried in the DFT run that was kept. A path, or another reaction altogether, may exist. Where a path's products lie above its saddle, it was ranked mostly by their energy in the potential. DFT relaxed the adsorbed complex from a given start, which was adapted from a like gas's structure on this face.", "zero_point_terms": "They are harmonic, from the vibrations of 12 atoms at and around the reacting bonds, with all the others held.", "warnings": "The optimiser's points go through the program's interface for dynamics, which can warn of a trajectory's energy whenever the search jumps to an unrelated structure. A real change of electronic state at a given structure shows against its single point, and is then listed as a doubt."}, "known_errors": ["This sort missed our check against the temperatures at which chlorosilanes begin to exchange Cl for F on fluoride powders, which tests only an order. Over 14 cases, the path's highest point over the free reagent in r²SCAN+rVV10 put 16 of 22 like pairs (73%) in the measured order, where the mark was 75% and chance gives 50%. No other reagent or sort of surface was tested. Si(CH₃)₄, which doesn't react, lay above SiCl₄ on 5 of the 5 fluorides that have both values, where the mark was 5 of 6. No single step's measured barrier was found.", "A search with twice the effort and another seed led DFT to a highest saddle or a product over 0.1 eV lower in 8 of 28 repeated cases (by up to 1.19 eV), and to another sort of outcome in 3. On bare oxides alone, it found a lower one in 4 of 7. A finer k-mesh changed 14 cases' energies by 0.003 eV on average (0.4% of their mean size), and by at most 0.01.", "Molecules and crystals passed our check of the changes between like cases, against measured or tabulated enthalpies, which include the vibrations that these energies lack. r²SCAN+rVV10's mean errors, with their shares of the enthalpies' mean size, were 0.17 eV (5%) for 19 sublimations of halides, 0.10 eV (9%) for 13 gaseous dimers and adducts, 0.31 eV (33%) for 9 gas reactions that each exchange two to four F for Cl (half of it from InF₃ alone) and 0.33 eV (35%) for 4 reactions that form gaseous acetylacetonates. In the first two groups its values mostly lie above the enthalpies. On r²SCAN+rVV10's structures the four shares were 4, 8, 50 and 52% in HSE06-D3(BJ); 11, 10, 39 and 46% in rev-vdW-DF2; 43, 42, 41 and 53% in RPBE; 4, 5, 35 and 24% in ωB97M-V.", "Energies are electronic ones, extrapolated to no smearing, with no zero-point, thermal or entropy terms and no spin–orbit coupling. They hold for this slab and coverage, and the slab's size wasn't varied for this case.", "No deeper bound state was searched for in this case."], "doubts": ["An amorphous surface has many unlike sites, and this is one site of one small model.", "Some of these results are doubtful; see the notes after them."], "reacting_bonds": {"where_the_product's_search_began": "Ga goes to a bridging F of the same Al atom", "bonds_to_form": ["Cl111–Al1", "Ga109–F57"], "bonds_to_break": ["Ga109–Cl111"], "bonds_free_to_break_or_stay": ["F57–Al1"]}, "outcome": "No path for this step was found, so the barrier is unknown. The search ended thus: “The search hadn't ended after 540 DFT calculations.” The product is the lowest that a separate search with the potential found, relaxed by DFT.", "values": [{"quantity": "barrier", "definition": "No path was found.", "eV": null}, {"quantity": "adsorption energy", "definition": "The energy of the adsorbed complex less that of the reactants apart. It's negative where the gas binds. That state is a chemically bound adduct, with Ga109–F71 formed. The whole face wasn't searched.", "eV": {"r²SCAN+rVV10": -1.73, "HSE06-D3(BJ)": -1.7, "rev-vdW-DF2": -1.48, "RPBE": -0.68, "ωB97M-V": -1.71}, "agreement": "The slab's 4 methods with dispersion agree on the sign, and span 0.25 eV, or 14% of r²SCAN+rVV10's value. RPBE, without dispersion, has the same sign as r²SCAN+rVV10.", "zero_point_term_to_add_eV": {"r²SCAN+rVV10": 0.03}}, {"quantity": "reaction energy", "definition": "The energy of the products apart less that of the reactants apart. It's negative where the step releases energy.", "eV": {"r²SCAN+rVV10": 0.68, "HSE06-D3(BJ)": 0.62, "rev-vdW-DF2": 0.66, "RPBE": 0.76, "ωB97M-V": 0.65}, "agreement": "The slab's 4 methods with dispersion agree on the sign, and span 0.06 eV, or 9% of r²SCAN+rVV10's value. RPBE, without dispersion, has the same sign as r²SCAN+rVV10.", "zero_point_term_to_add_eV": {"r²SCAN+rVV10": -0.01}}, {"quantity": "reaction energy once the surface has settled", "definition": "The same equation's energy, with the surface after in the lowest form that a separate search found for the ligand on that atom. It was relaxed by DFT, at a cutoff of 570 eV throughout, and no path to it was calculated. This record's doubts don't cover that form. It counts from the lower form of the starting surface, and not from the path's own. In that form, 1 of the surface's own O has changed site. That state's energy includes this, on which the methods can differ much. Any moves count from a rebuilt surface, 0.21 eV below the prepared one in r²SCAN+rVV10, in which the Al atom has 4 F and 2 O as neighbours. An O and an F have also traded sites about 5 Å from that atom, which gives 0.05 eV of that gain.", "eV": {"r²SCAN+rVV10": 0.63, "rev-vdW-DF2": 0.67, "RPBE": 0.73, "HSE06-D3(BJ)": 0.61, "ωB97M-V": 0.64}, "agreement": "The slab's 4 methods with dispersion agree on the sign, and span 0.06 eV, or 10% of r²SCAN+rVV10's value. RPBE, without dispersion, has the same sign as r²SCAN+rVV10."}], "notes": ["DFT also converged a saddle of a proposed path, at -0.91 eV from the reactants apart, which isn't on the path that is given."], "states": {"about": "All of these are r²SCAN+rVV10's, unless a key names another method. An atom's number is its place in the cell, and a bonded neighbour is any atom within about 1.3 times the sum of the covalent radii, which at a saddle can be a mere contact. Energies count from the surface before the step, with any arriving gas far away. A slab's gap and edges are those of the whole thin slab at its k-points, surface states and underside included, so they aren't the material's own. Where a molecule has no bound empty level, its LUMO is a state of its box. The dipole is the whole cell's, and is positive where its positive end is on top.", "in_order": [{"state": "the surface before the step", "is": "a minimum", "lengths_Å": {"F57–Al1": 2.08}, "bonded_neighbours_Å": {"Al1": "F51 1.69, F59 1.93, F38 1.98, F57 2.08, O92 1.82, O83 1.91", "F57": "Al3 1.75, Al1 2.08"}, "bader_charges_e": {"Al1": 2.63, "F57": -0.89}, "gap_eV": {"r²SCAN+rVV10": 4.65, "HSE06-D3(BJ)": 5.74}, "band_edges_from_the_vacuum_eV": {"r²SCAN+rVV10": {"highest_filled": -7.95, "lowest_empty": -3.31}, "HSE06-D3(BJ)": {"highest_filled": -8.81, "lowest_empty": -3.07}}, "dipole_e_Å": -0.02}, {"state": "the arriving gas", "is": "a molecule of GaCl₃", "lengths_Å": {"Ga109–Cl111": 2.1}, "bonded_neighbours_Å": {"Ga109": "Cl112 2.10, Cl111 2.10, Cl110 2.10", "Cl111": "Ga109 2.10"}, "bader_charges_e": {"Ga109": 1.61, "Cl111": -0.54}, "homo_lumo_gap_eV": {"r²SCAN+rVV10": 5.66, "HSE06-D3(BJ)": 6.6}}, {"state": "the adsorbed complex", "is": "a minimum off the path, the lowest that was found with the gas whole, which may lie at another site", "energy_eV": -1.73, "lengths_Å": {"Ga109–Cl111": 2.13, "Cl110–Al35": 2.29, "Ga109–F71": 1.93}, "bonded_neighbours_Å": {"Al35": "O104 1.80, O102 1.83, F37 1.80, F41 1.80, Cl110 2.29", "F71": "Al34 1.79, Ga109 1.93", "Ga109": "F71 1.93, Cl112 2.09, Cl111 2.13, Cl110 2.28", "Cl110": "Ga109 2.28, Al35 2.29", "Cl111": "Ga109 2.13"}, "bader_charges_e": {"Al35": 2.6, "F71": -0.84, "Ga109": 1.75, "Cl110": -0.66, "Cl111": -0.56, "sum over the atoms from the gas": 0.0}, "gap_eV": {"r²SCAN+rVV10": 4.35, "HSE06-D3(BJ)": 5.5}, "dipole_e_Å": 0.22, "other_bonds_since_the_reactants": "Al17–F54, Al35–Cl110 and F71–Ga109 formed, and Al35–F54 parted"}, {"state": "the surface after the step", "is": "a minimum", "lengths_Å": {"Cl111–Al1": 2.6}, "bonded_neighbours_Å": {"Al1": "F51 1.71, F38 1.93, F59 1.96, O92 1.83, O83 1.86, Cl111 2.60", "Cl111": "Al3 2.19, Al1 2.60"}, "bader_charges_e": {"Al1": 2.62, "Cl111": -0.82}, "gap_eV": {"r²SCAN+rVV10": 4.67, "HSE06-D3(BJ)": 5.76}, "band_edges_from_the_vacuum_eV": {"r²SCAN+rVV10": {"highest_filled": -8.01, "lowest_empty": -3.34}, "HSE06-D3(BJ)": {"highest_filled": -8.86, "lowest_empty": -3.1}}, "dipole_e_Å": -0.07, "other_bonds_since_the_reactants": "Al3–Cl111 formed"}, {"state": "the leaving gas", "is": "a molecule of GaCl₂F", "lengths_Å": {"Ga109–F57": 1.73}, "bonded_neighbours_Å": {"F57": "Ga109 1.73", "Ga109": "F57 1.73, Cl112 2.09, Cl110 2.09"}, "bader_charges_e": {"F57": -0.7, "Ga109": 1.76}, "homo_lumo_gap_eV": {"r²SCAN+rVV10": 5.86, "HSE06-D3(BJ)": 6.82}}]}, "structures": {"about": "Positions in Å of the reacting groups and the atoms that hold them, with the vacuum along +z. The minima and saddles are r²SCAN+rVV10's. The slab is periodic in its plane, so two bonded atoms may be printed a cell apart.", "the surface before the step": "Al1 8.34 4.42 13.28; Al3 8.19 7.26 13.66; F38 10.29 4.73 13.23; F51 8.61 2.92 14.00; F57 8.65 5.92 14.68; F59 6.55 4.73 13.94; O83 7.48 3.70 11.73; O92 8.26 5.95 12.30", "the surface after the step": "Al1 8.34 4.33 13.22; Al3 8.20 7.32 13.68; F38 10.25 4.56 13.10; F51 8.54 2.78 13.91; F59 6.56 4.72 13.92; O83 7.49 3.70 11.68; O92 8.27 5.95 12.37; Cl111 8.92 5.91 15.20"}, "notes_on_the_results": {"doubts": ["By the adsorbed complex, Al17–F54 formed too. The equation doesn't show that, and the energies include it."]}, "run_times": ["search for a molecule's low forms with the learned potential OrbMol-v2, 2 runs (4 atoms): 10 to 20 s each on 8 vCPUs (AMD EPYC, Intel Xeon).", "search for the step's paths with the learned potential PET-MAD and D3(BJ), 2 runs (112 atoms): 5,596 to 6,370 s each on 16 vCPUs (AMD EPYC).", "r²SCAN+rVV10 relaxation, with the learned potential PET-MAD choosing the steps, 25 runs (108 to 112 atoms): 41 to 246 s each on 16 vCPUs (AMD EPYC, AMD EPYC 9755, Intel Xeon, Intel Xeon 6975P-C, Intel Xeon Platinum 8259CL).", "r²SCAN+rVV10 single point, with a search for lower electronic states, 25 runs (108 to 112 atoms): 50 to 262 s each on 16 vCPUs (AMD EPYC, AMD EPYC 9755, Intel Xeon, Intel Xeon 6975P-C).", "r²SCAN+rVV10 relaxation of a molecule in the DFT code, with the learned potential PET-MAD choosing the steps, 3 runs (4 atoms): 21 to 40 s each on 8 vCPUs (AMD EPYC, AMD EPYC 9755, Intel Xeon).", "r²SCAN+rVV10 single point of a molecule in the DFT code, with a search for lower electronic states, 5 runs (4 atoms): 28 to 58 s each on 8 vCPUs (AMD EPYC, AMD EPYC 9755, Intel Xeon).", "r²SCAN+rVV10 search for saddles and their ends in the DFT code, with the learned potential PET-MAD choosing the steps, 2 runs (112 atoms): 8,838 to 10,850 s each on 16 vCPUs (AMD EPYC 9755, Intel Xeon).", "search for the lowest product with the learned potential PET-MAD and D3(BJ) (112 atoms): 412 s on 16 vCPUs (Intel Xeon).", "rev-vdW-DF2 single point of a molecule in the DFT code, with a search for lower electronic states, 4 runs (4 atoms): 19 to 26 s each on 8 vCPUs (AMD EPYC, Intel Xeon, Intel Xeon 6975P-C).", "RPBE single point of a molecule in the DFT code, with a search for lower electronic states, 4 runs (4 atoms): 11 to 14 s each on 8 vCPUs (AMD EPYC, AMD EPYC 9755, Intel Xeon).", "HSE06-D3(BJ) single point of a molecule in the DFT code, with a search for lower electronic states, 4 runs (4 atoms): 25 to 34 s each on 8 vCPUs (AMD EPYC, AMD EPYC 9755).", "ωB97M-V single point of a molecule in the DFT code, with a search for lower electronic states, 4 runs (4 atoms): 53 to 69 s each on 8 vCPUs (AMD EPYC, AMD EPYC 9755, Intel Xeon).", "rev-vdW-DF2 single point, with a search for lower electronic states, 7 runs (108 to 112 atoms): 48 to 81 s each on 16 vCPUs (AMD EPYC 9755, Intel Xeon, Intel Xeon 6975P-C).", "RPBE single point, with a search for lower electronic states, 7 runs (108 to 112 atoms): 20 to 48 s each on 16 vCPUs (AMD EPYC, AMD EPYC 9755, Intel Xeon 6975P-C).", "HSE06-D3(BJ) single point, with a search for lower electronic states, 2 runs (108 atoms): 182 to 215 s each on 16 vCPUs (AMD EPYC, Intel Xeon).", "ωB97M-V single point, with a search for lower electronic states, 2 runs (108 atoms): 413 to 894 s each on 16 vCPUs (AMD EPYC, Intel Xeon).", "HSE06-D3(BJ) single point, with a search for lower electronic states, 5 runs (108 to 112 atoms): 13 to 21 s each on one H100.", "ωB97M-V single point, with a search for lower electronic states, 5 runs (108 to 112 atoms): 25 to 32 s each on one H100.", "r²SCAN+rVV10 force constants by finite differences in the DFT code, 5 runs (108 to 112 atoms): 551 to 1,253 s each on 16 vCPUs (AMD EPYC 9755, Intel Xeon, Intel Xeon 6975P-C).", "r²SCAN+rVV10 force constants by finite differences in the DFT code, 2 runs (4 atoms): 58 to 115 s each on 8 vCPUs (AMD EPYC).", "search for low forms with the learned potential PET-MAD and D3(BJ), 5 runs (104 to 108 atoms): 659 to 4,035 s each on 16 vCPUs (AMD EPYC, Intel Xeon).", "search for low forms with the learned potential PET-MAD and D3(BJ) (108 atoms): 3,454 s on 32 vCPUs (AMD EPYC).", "r²SCAN+rVV10 relaxation of a molecule in the DFT code, with the learned potential OrbMol-v2 choosing the steps, 2 runs (4 atoms): 14 to 19 s each on 16 vCPUs (AMD EPYC)."]}